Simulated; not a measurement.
{"formula": "YPdGa2", "space_group": "Cmcm", "property": "shifts of the vibrations at Γ with pressure", "method": {"name": "harmonic modes at Γ, from force constants by perturbation theory in r²SCAN, in cells with 2% less and more volume, with the shape and atoms relaxed", "program": "The DFT code, with our own scripts for the modes and their slopes", "known_error": "In our only test on a metal, Sb, the slope was nearly twice the measured one, while in 14 insulators without moments, half of 62 measured slopes, all under 10 cm⁻¹ per GPa, were met within 0.4."}, "notes": ["A Grüneisen parameter is −d ln ν/d ln V, and a slope is that times the frequency over the bulk modulus, both at zero pressure and 0 K.", "In our tests, two codes' Grüneisen parameters differed by up to 0.15 for lines above 170 cm⁻¹, and mostly by up to 0.4 for those from 90 to 150, and none under 90 was compared. For a line near 90 cm⁻¹ that pressure softens fast, they were −5.9 and −4.4.", "In our tests on 20 non-magnetic metals in r²SCAN, 1.5 times the k-points along each axis changed the highest line's Grüneisen parameter by 3% or less in 18, and by 10 and 14% in the other two.", "The k-points can move a metal's low modes far: in our tests a denser mesh raised one by half in one metal, and made a large imaginary one real in another."], "caution": "Some of these results are doubtful; see the notes after them.", "structure": {"cell": {"a": 4.409, "b": 10.11, "c": 6.578}, "sites": [["Y", "4c", 0, 0.0888, 0.25], ["Pd", "4c", 0, 0.799, 0.25], ["Ga", "8f", 0, 0.3727, 0.0548]], "relaxed_in": "r²SCAN", "starting_structure": "a calculated one from the Materials Project"}, "values": {"highest_mode_slope_cm-1_per_GPa": 3.5, "highest_mode_gruneisen_parameter": 1.66, "least_gruneisen_parameter_of_modes_from_50_cm-1": 1.5, "modes": [{"frequency_cm-1": 93, "symmetry": "Ag", "allowed_in": "Raman", "gruneisen_parameter": 2.3, "slope_cm-1_per_GPa": 2.0, "kinetic_energy_and_motion": "Y 47%, Pd 41%"}, {"frequency_cm-1": 93, "symmetry": "B1g", "allowed_in": "Raman", "gruneisen_parameter": 1.6, "slope_cm-1_per_GPa": 1.4, "kinetic_energy_and_motion": "Ga 45%, Pd 44%"}, {"frequency_cm-1": 102, "symmetry": "B1u", "allowed_in": "infrared", "gruneisen_parameter": 1.8, "slope_cm-1_per_GPa": 1.8, "kinetic_energy_and_motion": "Ga 54%, Y 27%, Pd 19%"}, {"frequency_cm-1": 102, "symmetry": "B3g", "allowed_in": "Raman", "gruneisen_parameter": 2.0, "slope_cm-1_per_GPa": 1.9, "kinetic_energy_and_motion": "Ga 50%, Pd 30%, Y 20%"}, {"frequency_cm-1": 124, "symmetry": "B1u", "allowed_in": "infrared", "gruneisen_parameter": 2.1, "slope_cm-1_per_GPa": 2.5, "kinetic_energy_and_motion": "Ga 46%, Pd 28%, Y 26%"}, {"frequency_cm-1": 128, "symmetry": "B3g", "allowed_in": "Raman", "gruneisen_parameter": 1.5, "slope_cm-1_per_GPa": 1.8, "kinetic_energy_and_motion": "Pd 52%, Ga 27%, Y 21%"}, {"frequency_cm-1": 131, "symmetry": "B1g", "allowed_in": "Raman", "gruneisen_parameter": 2.2, "slope_cm-1_per_GPa": 2.7, "kinetic_energy_and_motion": "Y 60%, Pd 35%"}, {"frequency_cm-1": 131, "symmetry": "Ag", "allowed_in": "Raman", "gruneisen_parameter": 2.1, "slope_cm-1_per_GPa": 2.6, "kinetic_energy_and_motion": "Pd 48%, Ga 41%"}, {"frequency_cm-1": 139, "symmetry": "B2u", "allowed_in": "infrared", "gruneisen_parameter": 2.0, "slope_cm-1_per_GPa": 2.6, "kinetic_energy_and_motion": "Ga 57%, Pd 34%"}, {"frequency_cm-1": 143, "symmetry": "Au", "allowed_in": "neither Raman nor infrared", "gruneisen_parameter": 1.9, "slope_cm-1_per_GPa": 2.6, "kinetic_energy_and_motion": "Ga 100%"}, {"frequency_cm-1": 148, "symmetry": "B2g", "allowed_in": "Raman", "gruneisen_parameter": 1.8, "slope_cm-1_per_GPa": 2.5, "kinetic_energy_and_motion": "Ga 100%"}, {"frequency_cm-1": 150, "symmetry": "B3u", "allowed_in": "infrared", "gruneisen_parameter": 2.3, "slope_cm-1_per_GPa": 3.2, "kinetic_energy_and_motion": "Pd 51%, Y 48%"}, {"frequency_cm-1": 162, "symmetry": "B2u", "allowed_in": "infrared", "gruneisen_parameter": 2.3, "slope_cm-1_per_GPa": 3.5, "kinetic_energy_and_motion": "Y 62%, Pd 34%"}, {"frequency_cm-1": 168, "symmetry": "B1u", "allowed_in": "infrared", "gruneisen_parameter": 1.8, "slope_cm-1_per_GPa": 2.9, "kinetic_energy_and_motion": "Ga 59%, Pd 21%, Y 20%"}, {"frequency_cm-1": 171, "symmetry": "B3g", "allowed_in": "Raman", "gruneisen_parameter": 2.07, "slope_cm-1_per_GPa": 3.4, "kinetic_energy_and_motion": "Ga 53%, Y 35%"}, {"frequency_cm-1": 174, "symmetry": "B3g", "allowed_in": "Raman", "gruneisen_parameter": 2.01, "slope_cm-1_per_GPa": 3.3, "kinetic_energy_and_motion": "Ga 70%, Y 24%"}, {"frequency_cm-1": 192, "symmetry": "B3u", "allowed_in": "infrared", "gruneisen_parameter": 2.03, "slope_cm-1_per_GPa": 3.7, "kinetic_energy_and_motion": "Ga 58%, Y 25%, Pd 17%"}, {"frequency_cm-1": 196, "symmetry": "Ag", "allowed_in": "Raman", "gruneisen_parameter": 2.25, "slope_cm-1_per_GPa": 4.2, "kinetic_energy_and_motion": "Ga 49%, Y 41%"}, {"frequency_cm-1": 206, "symmetry": "B1g", "allowed_in": "Raman", "gruneisen_parameter": 1.84, "slope_cm-1_per_GPa": 3.6, "kinetic_energy_and_motion": "Ga 50%, Y 30%, Pd 21%"}, {"frequency_cm-1": 217, "symmetry": "B2u", "allowed_in": "infrared", "gruneisen_parameter": 1.71, "slope_cm-1_per_GPa": 3.5, "kinetic_energy_and_motion": "Ga 98%"}, {"frequency_cm-1": 223, "symmetry": "Ag", "allowed_in": "Raman", "gruneisen_parameter": 1.66, "slope_cm-1_per_GPa": 3.5, "kinetic_energy_and_motion": "Ga 98%"}], "bulk_modulus_GPa": 106, "percent_change_of_axes_for_1_percent_of_volume": {"a": 0.23, "b": 0.37, "c": 0.41}}, "ground_state": {"method": "r²SCAN", "program": "dft", "energy_above_hull_meV_per_atom": 0, "magnetic_order": "none"}, "notes_on_the_results": {"notes": ["If it's really a metal, free electrons largely hide the infrared lines.", "A separate calculation of its harmonic spectrum, by frozen waves, found no imaginary mode at its own wavevectors."]}, "run_times": {"this_property": ["r²SCAN relaxation in a fixed cell, 6 runs (8 atoms, 600 k-points): from 8 s to 19 s (both of those: 3 steps) on 16 vCPUs (AMD EPYC), summing to 82 s.", "r²SCAN DFPT Γ-point phonons with their ground state, 3 runs (8 atoms, 600 k-points): 6.8 to 8.5 min each on 16 vCPUs (AMD EPYC), summing to 23 min.", "Together these used 6.6 vCPU-hours."]}}